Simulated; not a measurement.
{"formula": "SrIrPdAl5", "space_group": "Imm2", "property": "plasma frequency and Fermi velocity", "method": {"name": "r²SCAN", "program": "The DFT code and BoltzTraP2 26.3.1", "known_error": "In our tests on 28 metals, its plasma frequencies missed the measured ones by 13% in the median and were mostly too high, most of all in the magnets Fe and FeSn, at 1.7 and 2.6 times the measured."}, "notes": ["BoltzTraP2 interpolated the bands from 560 irreducible k-points. The sums over the Fermi surface are at 300 K, without spin–orbit coupling. The plasma frequency is Drude's, unscreened. All electrons are taken to have one mean free path λ, which isn't calculated. Correlations that make electrons heavier are left out."], "structure": {"cell": {"a": 4.111, "b": 7.317, "c": 10.065}, "sites": [["Sr", "2a", 0, 0, 0], ["Ir", "2b", 0, 0.5, 0.2331], ["Pd", "2b", 0, 0.5, 0.762], ["Al", "2b", 0, 0.5, 0.9979], ["Al", "4d", 0, 0.1854, 0.6613], ["Al", "4d", 0, 0.1923, 0.3422]], "relaxed_in": "r²SCAN", "starting_structure": "a calculated one from the Open Quantum Materials Database"}, "values": {"plasma_frequency_eV": 4.73, "rms_fermi_velocity_1e5_m_per_s": 6.4, "resistivity_times_mean_free_path_1e-16_ohm_m2": 14.8, "lowest_plasma_frequency_eV": 3.75, "highest_plasma_frequency_eV": 5.56, "resistivity_times_mean_free_path_along_best_axis_1e-16_ohm_m2": 11.0, "resistivity_times_mean_free_path_along_worst_axis_1e-16_ohm_m2": 21.5}, "ground_state": {"method": "r²SCAN", "program": "dft", "energy_above_hull_meV_per_atom": 27, "magnetic_order": "none"}, "notes_on_the_results": {"notes": ["The plasma frequency is 5.56 eV along a, 4.68 along c and 3.75 along b, with a root mean square of 4.73. On their own k-mesh, these sums have 0.40 states per eV and atom at the Fermi level.", "The resistivity times λ is 11.0 × 10⁻¹⁶ Ω m² along a, 15.3 along c and 21.5 along b, with a harmonic mean of 14.8."]}, "run_times": {"this_property": ["r²SCAN single point with band energies (8 atoms, 288 k-points, bands at 98 k-points): 38 s on 4 vCPUs (Intel Xeon).", "r²SCAN single point with band energies, 4 runs (8 atoms, 288 k-points): from 7 s (bands at 244 k-points) to 37 s (bands at 320 k-points) on 16 vCPUs, summing to 87 s.", "BoltzTraP2, band interpolation and Boltzmann transport, 3 runs (8 atoms, 5 bands): from 7 s (98 irreducible k-points) to 9 s (560 irreducible k-points) on 4 vCPUs (AMD EPYC), summing to 24 s.", "Together these used 27 vCPU-minutes."]}}